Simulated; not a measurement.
{"formula": "K2SmMoO4(PO4)", "space_group": "Ibca", "property": "effective masses", "method": {"name": "r²SCAN without spin–orbit coupling or phonons, as the bare bands' conductivity masses, averaged over each edge's carriers at 300 K", "program": "Our DFT code and BoltzTraP2 26.3.1"}, "notes": ["A carrier's mass is the harmonic mean over directions.", "The distance to the next band is the least at one k-point, among the states within 0.1 eV of the edge.", "Real 4f levels, which are left out, can lie within the gap, and then take the place of a band edge.", "Values are capped at 50 mₑ. A heavier mass is only rough, and the interpolation's noise can make it far too light.", "Coordinates of k are in the reciprocal axes of the conventional cell.", "The remaining notes are on the crystal's structure and ground state.", "Sm is calculated as trivalent, with its 4f electrons held in the core, so their moment and levels are left out. Its PAW file is pslibrary's, regenerated with an added f projector that was set by agreement with VASP.", "Sm's empty 4f level may really lie below the conduction band, and narrow the gap.", "The gap in r²SCAN is usually too narrow, unless a real 4f level lies inside it."], "caution": "Some of these results are doubtful; see the notes after them.", "structure": {"cell": {"a": 7.016, "b": 12.304, "c": 19.767}, "sites": [["K", "16f", 0.0324, 0.0788, 0.1556], ["Sm", "8d", 0.25, 0.325, 0], ["Mo", "8e", 0, 0.25, 0.3328], ["P", "8d", 0.25, 0.0705, 0], ["O", "16f", 0.0541, 0.1363, 0.7829], ["O", "16f", 0.0796, 0.1494, 0.0091], ["O", "16f", 0.2052, 0.2211, 0.3835], ["O", "16f", 0.2284, 0.0036, 0.5618]], "relaxed_in": "r²SCAN", "starting_structure": "a measured one from the Crystallography Open Database"}, "values": {"electron_mass_mₑ": 6.6, "electron_masses_by_direction_mₑ": {"along a": 3.2, "along c": 9.5, "along b": 30}, "electron_density_of_states_mass_mₑ": 6.1, "effective_density_of_conduction_states_at_300_K_per_cm3": 3.8e+20, "conduction_bottom_at": "zone-boundary point k = (0, 0, 1)", "distance_to_the_next_conduction_band_eV": 0.0, "hole_mass_mₑ": 4.2, "hole_masses_by_direction_mₑ": {"along a": 1.8, "along b": 5.8, "along c": "over 50"}, "hole_density_of_states_mass_mₑ": 5.5, "effective_density_of_valence_states_at_300_K_per_cm3": 3.2e+20, "valence_top_at": "zone-boundary point k = (0, 0, 1)", "distance_to_the_next_valence_band_eV": 0.0}, "ground_state": {"method": "r²SCAN", "program": "our DFT code", "energy_above_hull_meV_per_atom": 0, "magnetic_order_without_4f_moments": "none"}, "notes_on_the_results": {"notes": ["Holes, whose edge lies at the zone-boundary point k = (0, 0, 1): 1.82 mₑ along a, 5.82 along b and over 2700 along c, with a harmonic mean of 4.16. Their density-of-states mass, with all bands and valleys, is 5.46 mₑ. At the edge's own wavevector, the next band lies 0.09 eV lower. Among the states within 0.1 eV of the edge, that vertical distance falls to zero."], "on_the_method": {"known_error": "We have no test on bands as narrow as its electrons' and holes', whose masses depend strongly on the functional, and whose real carriers often hop as small polarons."}}, "run_times": {"this_property": ["Our DFT code, r²SCAN single point with band energies, 7 runs (52 atoms, 16 k-points): from 17 s (bands at 17 k-points) to 2.4 min (bands at 320 k-points) on 16 vCPUs (AMD EPYC), summing to 6.9 min.", "BoltzTraP2, band interpolation and Boltzmann transport (52 atoms, 19 bands, 133 irreducible k-points): 9 s on 4 vCPUs (AMD EPYC).", "Together these used 1.8 vCPU-hours."]}}